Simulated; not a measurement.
{"formula": "K2Ti6O13", "space_group": "C2/m", "property": "the band gap in LAK, TASK, mTASK or HLE17, semilocal stand-ins for a hybrid", "method": {"name": "a meta-GGA made for gaps, starting from the crystal as relaxed in r²SCAN", "program": "VASP 6.6.1", "settings": {"functional": "mTASK"}, "run_in": "mTASK", "in_general": "Each meta-GGA is self-consistent on the ground state's structure and magnetic order, without spin–orbit coupling. Against measured gaps, our mean signed errors for s–p semiconductors and for insulators over 4.5 eV were: TASK +0.1 and −0.5 eV, mTASK +0.4 and +0.5, LAK −0.2 and −2.4, HLE17 −0.3 and −1.7, and r²SCAN −0.6 and −2.5. All were low for oxides with empty d shells, and TASK averaged −0.7 in oxides and fluorides. VASP gives the levels, and our own scripts find the band edges. Any check in GPAW calls Libxc through a wrapper of our own for LAK and HLE17, and makes some of its PAW files afresh."}, "values": {"band_gap_in_mTASK_in_eV": 3.94, "excess_of_the_least_direct_gap_over_the_band_gap_in_mTASK_in_eV": 0.07}, "structure": {"cell": {"a": 15.625, "b": 3.787, "c": 9.138, "beta": 99.81}, "sites": [["K", "4i", 0.4545, 0, 0.2448], ["Ti", "4i", 0.1146, 0, 0.0965], ["Ti", "4i", 0.1709, 0, 0.4376], ["Ti", "4i", 0.2319, 0, 0.7761], ["O", "2a", 0, 0, 0], ["O", "4i", 0.0779, 0, 0.2908], ["O", "4i", 0.1346, 0, 0.6159], ["O", "4i", 0.1669, 0, 0.9157], ["O", "4i", 0.2392, 0, 0.2406], ["O", "4i", 0.2965, 0, 0.5716], ["O", "4i", 0.3581, 0, 0.887]], "relaxed_in": "r²SCAN", "starting_structure": "a measured one from the Crystallography Open Database"}, "notes_on_the_results": {"notes": ["Band gap in mTASK, by VASP, on the structure that r²SCAN gave: 3.94 eV, indirect, from the zone-boundary point k = (0.5, 0.5, −0.5) to Γ. The least direct gap is 4.00 eV, at the zone-boundary point k = (0.5, 0.5, −0.5). Here k is in the reciprocal axes of the conventional cell.", "Band gap in r²SCAN itself, by our DFT code in the ground state: 3.29 eV, indirect, from the zone-boundary point k = (0.5, 0.5, −0.5) to Γ."]}, "run_times": {"this_calculation": ["VASP, mTASK ground state and band-edge search (21 atoms, 36 k-points): 18 min on 16 vCPUs (AMD EPYC)."]}}